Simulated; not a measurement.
{"material": "amorphous Sc₀.₇Hf₀.₃O₁.₆₅ on GaN", "family": "amorphous insulators on GaN and silicon carbide", "design": {"channel": "GaN", "host": "Sc", "guest": "Hf", "share": 0.3, "nitrogen": 0}, "what": "one cell of amorphous Sc₀.₇Hf₀.₃O₁.₆₅", "formula": "Hf12Sc28O66", "method": "Quenched from the melt with the learned potential PET-MAD, which also gave the vibrations, and relaxed with its cell in r²SCAN (our DFT code). The gap with vibrations is from one snapshot, so its difference from the gap at rest is noisy. A gap is at Γ. It passes over one filled level for every 20 anions, and up to as many empty ones that are spread over fewer than ten atoms. Our DFT code is version 0.2.0, and VASP is version 6.6.1, in our patched build r10. PET-MAD gives forces in two ways, as the gradient of its energy and by a quicker direct prediction, which needn't agree with it. This cell was quenched with the gradient, and the glasses in the method's own check against measurements with the direct forces. The optical permittivity is from r²SCAN in VASP.", "check_against_measurements": {"summary": "Barriers for holes were compared with 18 photoemission values from three groups, mostly of simple oxides on GaN. A change of insulator within one group's values was 0.63 eV off, against 1.03 eV for predicting no change, but among the metal oxides alone it was hardly better than predicting no change. Barriers for electrons failed the same check (1.6 eV off, no better than no change), and oxynitrides, the interface's own dipole and the other properties are unchecked.", "properties": {"barrier for holes": {"bar": "missed, with an error in a change of 0.63 eV, where 0.5 was allowed and predicting no change gives 1.03", "least_change_taken_as_resolved": "0.65 eV"}}, "failed": {"barrier for electrons": "an error in a change of 1.63 eV, against a bar of 0.50 and 1.60 for predicting no change"}}, "known_limit": "Against 12 measured cases on GaN and SiC, ten of this method's conduction edges were within about 0.8 eV, as often high as low. MgO's was about 3 eV too low, and that of an oxide of Al and Ti 1.5 eV too high. So a change in the barrier for electrons between insulators was no better than predicting none.", "caveats": ["By our own rule, a cell is partly crystallised if its cations' strongest Bragg peak is over half a perfect crystal's. Glassy ones have 0.15 to 0.4 of it, and some lie between.", "The hybrid's gaps of these glasses can miss those of real films by about 2 eV either way. Silica's is 9.9 eV against a measured 8.9 (Afanas'ev and Stesmans, 2000), and MgO's barriers on GaN are 2.3 eV for holes and 0.1 for electrons, against a measured 1.2 and 2.8 (Supardan and colleagues, 2019)."], "quench_ps": 13.8, "partly_crystallised": false, "density_g_cm3": 5.56, "optical_permittivity_zz": 4.169, "gap_ev": {"r2scan": 4.394, "hse06": 5.61, "dielectric_dependent_pbe0": 6.276, "dielectric_dependent_pbe0_with_vibrations": 5.822}, "cations": {"Hf": {"anions_around": 5.917, "median_bond_angstrom": 2.068}, "Sc": {"anions_around": 6.036, "median_bond_angstrom": 2.118}}, "largest_force_left_ev_angstrom": 0.057, "structure_from_learned_potential": {"lattice_angstrom": [[11.017, 0.0, 0.0], [0.0, 11.017, 0.0], [0.0, 0.0, 11.017]], "sites_fractional": [["O", 0.3242, 0.9157, 0.0656], ["Sc", 0.5441, 0.1995, 0.7123], ["O", 0.0255, 0.8292, 0.2883], ["O", 0.3909, 0.1517, 0.333], ["Hf", 0.323, 0.5005, 0.0842], ["Hf", 0.0526, 0.4235, 0.15], ["Hf", 0.6565, 0.7383, 0.8361], ["Sc", 0.0164, 0.991, 0.2011], ["Sc", 0.1622, 0.9343, 0.4249], ["Sc", 0.1487, 0.3921, 0.8639], ["O", 0.0547, 0.02, 0.0284], ["O", 0.2323, 0.0569, 0.5507], ["O", 0.8426, 0.4208, 0.7466], ["O", 0.0016, 0.5252, 0.5151], ["O", 0.7142, 0.1481, 0.7128], ["O", 0.8004, 0.9252, 0.576], ["O", 0.7921, 0.6215, 0.2032], ["Sc", 0.9914, 0.1839, 0.0088], ["O", 0.2297, 0.4206, 0.2224], ["O", 0.1493, 0.5206, 0.0143], ["O", 0.9818, 0.3739, 0.9774], ["O", 0.9896, 0.0669, 0.7017], ["O", 0.7186, 0.3901, 0.0498], ["Sc", 0.2213, 0.2396, 0.2873], ["O", 0.044, 0.8521, 0.8397], ["O", 0.5808, 0.6552, 0.2856], ["O", 0.8235, 0.881, 0.1359], ["O", 0.8896, 0.1286, 0.1848], ["O", 0.0929, 0.7753, 0.0663], ["O", 0.4481, 0.4921, 0.7266], ["O", 0.8553, 0.173, 0.8877], ["O", 0.1868, 0.0448, 0.263], ["Sc", 0.1612, 0.1321, 0.714], ["Sc", 0.1171, 0.6713, 0.5801], ["Sc", 0.6412, 0.5032, 0.1965], ["Sc", 0.4125, 0.7607, 0.0058], ["O", 0.5293, 0.2921, 0.5462], ["O", 0.6988, 0.6685, 0.665], ["O", 0.7665, 0.8931, 0.8314], ["Sc", 0.1687, 0.7142, 0.2373], ["O", 0.5529, 0.9472, 0.2043], ["Sc", 0.4085, 0.4508, 0.5566], ["Sc", 0.6403, 0.6761, 0.4686], ["O", 0.402, 0.5926, 0.9353], ["O", 0.0951, 0.2478, 0.1528], ["O", 0.7179, 0.1297, 0.3758], ["O", 0.9064, 0.6223, 0.9679], ["Sc", 0.5133, 0.4565, 0.8894], ["Hf", 0.3751, 0.1645, 0.5117], ["O", 0.3504, 0.2126, 0.7101], ["Sc", 0.577, 0.2649, 0.0952], ["Sc", 0.8933, 0.8608, 0.4257], ["Hf", 0.3578, 0.1828, 0.9096], ["O", 0.9785, 0.0322, 0.388], ["O", 0.2462, 0.5354, 0.5706], ["Sc", 0.3326, 0.6383, 0.7608], ["Sc", 0.6564, 0.7875, 0.1938], ["O", 0.6697, 0.1117, 0.0548], ["Sc", 0.8891, 0.5471, 0.3513], ["O", 0.0407, 0.8521, 0.5552], ["O", 0.6205, 0.3399, 0.2698], ["Sc", 0.7291, 0.0338, 0.2131], ["Sc", 0.1291, 0.3903, 0.536], ["O", 0.7256, 0.8827, 0.3496], ["O", 0.3366, 0.8907, 0.3537], ["O", 0.032, 0.5919, 0.2342], ["Sc", 0.8838, 0.2277, 0.6992], ["Hf", 0.92, 0.205, 0.3605], ["O", 0.8395, 0.6895, 0.4626], ["O", 0.1625, 0.2016, 0.8945], ["Hf", 0.3825, 0.0048, 0.2167], ["O", 0.9537, 0.6856, 0.7038], ["O", 0.4052, 0.162, 0.0847], ["Sc", 0.0744, 0.673, 0.8926], ["Hf", 0.1772, 0.9139, 0.9502], ["Sc", 0.4123, 0.9275, 0.7134], ["Hf", 0.9318, 0.891, 0.7019], ["Hf", 0.8426, 0.5642, 0.6222], ["Sc", 0.6503, 0.9749, 0.4919], ["O", 0.4877, 0.7849, 0.802], ["O", 0.2937, 0.3229, 0.4729], ["O", 0.1941, 0.7243, 0.4185], ["O", 0.0846, 0.2654, 0.4055], ["Hf", 0.7067, 0.0632, 0.8821], ["O", 0.6683, 0.5601, 0.8803], ["O", 0.5, 0.0501, 0.5898], ["Sc", 0.9216, 0.7284, 0.125], ["O", 0.5425, 0.8263, 0.514], ["O", 0.0824, 0.3039, 0.6911], ["O", 0.2765, 0.0109, 0.8219], ["O", 0.3294, 0.6688, 0.1531], ["Hf", 0.8218, 0.4651, 0.9272], ["O", 0.3052, 0.7815, 0.6348], ["O", 0.519, 0.0492, 0.8332], ["O", 0.478, 0.593, 0.4847], ["O", 0.8499, 0.2666, 0.5191], ["Sc", 0.6768, 0.3104, 0.4388], ["O", 0.5993, 0.7595, 0.0175], ["O", 0.1585, 0.5606, 0.7776], ["Sc", 0.3785, 0.7461, 0.468], ["O", 0.3199, 0.3671, 0.9341], ["O", 0.91, 0.3809, 0.2706], ["O", 0.7372, 0.4885, 0.4692], ["O", 0.4956, 0.4403, 0.0928], ["O", 0.5364, 0.2722, 0.8896], ["O", 0.2562, 0.7574, 0.8894]]}, "structure_after_r2scan": {"lattice_angstrom": [[11.013, -0.223, 0.092], [-0.223, 11.08, -0.109], [0.092, -0.109, 10.915]], "sites_fractional": [["O", 0.3237, 0.9131, 0.0689], ["Sc", 0.5466, 0.2007, 0.7104], ["O", 0.0284, 0.829, 0.2895], ["O", 0.3918, 0.1592, 0.3287], ["Hf", 0.324, 0.5046, 0.0867], ["Hf", 0.0534, 0.4211, 0.151], ["Hf", 0.6561, 0.7339, 0.8398], ["Sc", 0.0139, 0.9869, 0.1974], ["Sc", 0.1626, 0.9357, 0.4212], ["Sc", 0.1475, 0.3935, 0.8637], ["O", 0.0587, 0.0196, 0.0243], ["O", 0.227, 0.0647, 0.5447], ["O", 0.8423, 0.4169, 0.7449], ["O", 0.002, 0.5234, 0.5145], ["O", 0.7151, 0.1436, 0.7032], ["O", 0.8026, 0.9233, 0.5801], ["O", 0.7877, 0.6196, 0.2094], ["Sc", 0.9917, 0.1798, 0.0054], ["O", 0.2283, 0.4255, 0.2267], ["O", 0.1523, 0.5217, 0.0169], ["O", 0.9802, 0.3724, 0.978], ["O", 0.9892, 0.0632, 0.7036], ["O", 0.7172, 0.3895, 0.0531], ["Sc", 0.2246, 0.242, 0.2829], ["O", 0.0494, 0.8492, 0.8364], ["O", 0.5734, 0.6515, 0.2917], ["O", 0.8254, 0.8798, 0.1554], ["O", 0.8917, 0.1261, 0.1773], ["O", 0.0897, 0.7761, 0.0658], ["O", 0.4424, 0.4918, 0.7267], ["O", 0.8545, 0.1741, 0.8829], ["O", 0.1885, 0.0429, 0.2604], ["Sc", 0.1606, 0.1305, 0.7118], ["Sc", 0.1174, 0.6733, 0.5781], ["Sc", 0.6353, 0.5011, 0.2025], ["Sc", 0.4132, 0.7646, 0.0046], ["O", 0.5316, 0.2992, 0.5478], ["O", 0.7011, 0.6674, 0.6658], ["O", 0.7684, 0.8904, 0.8339], ["Sc", 0.1669, 0.7147, 0.2321], ["O", 0.5537, 0.9451, 0.2068], ["Sc", 0.4138, 0.4567, 0.553], ["Sc", 0.6449, 0.6981, 0.4803], ["O", 0.4024, 0.5945, 0.9358], ["O", 0.0984, 0.2479, 0.1485], ["O", 0.7184, 0.1242, 0.3715], ["O", 0.9064, 0.6191, 0.9698], ["Sc", 0.5082, 0.4572, 0.888], ["Hf", 0.3754, 0.17, 0.5101], ["O", 0.3532, 0.214, 0.711], ["Sc", 0.5737, 0.2644, 0.0909], ["Sc", 0.8908, 0.8591, 0.4244], ["Hf", 0.3497, 0.1884, 0.9073], ["O", 0.9728, 0.0319, 0.3833], ["O", 0.251, 0.542, 0.566], ["Sc", 0.3326, 0.6381, 0.7583], ["Sc", 0.6515, 0.7837, 0.2027], ["O", 0.6672, 0.111, 0.0486], ["Sc", 0.8868, 0.5431, 0.3529], ["O", 0.0397, 0.8516, 0.5515], ["O", 0.6142, 0.3359, 0.2704], ["Sc", 0.7267, 0.036, 0.2031], ["Sc", 0.1313, 0.3932, 0.5344], ["O", 0.7092, 0.8612, 0.3716], ["O", 0.3418, 0.9001, 0.3624], ["O", 0.027, 0.5917, 0.2308], ["Sc", 0.888, 0.2261, 0.6958], ["Hf", 0.9211, 0.2031, 0.3573], ["O", 0.8431, 0.6865, 0.4656], ["O", 0.158, 0.2058, 0.8914], ["Hf", 0.3845, 0.007, 0.218], ["O", 0.9553, 0.6826, 0.7036], ["O", 0.4029, 0.1603, 0.0807], ["Sc", 0.0744, 0.673, 0.8915], ["Hf", 0.182, 0.9141, 0.9478], ["Sc", 0.4287, 0.9191, 0.701], ["Hf", 0.9339, 0.8862, 0.703], ["Hf", 0.8407, 0.5593, 0.6224], ["Sc", 0.6557, 0.9837, 0.502], ["O", 0.4903, 0.7807, 0.8037], ["O", 0.2964, 0.326, 0.4734], ["O", 0.1958, 0.7253, 0.4143], ["O", 0.0862, 0.2667, 0.4017], ["Hf", 0.7062, 0.0595, 0.8735], ["O", 0.6707, 0.5561, 0.8804], ["O", 0.4995, 0.0607, 0.5815], ["Sc", 0.9192, 0.7236, 0.1296], ["O", 0.5345, 0.8396, 0.5467], ["O", 0.0843, 0.3021, 0.6884], ["O", 0.2764, 0.0163, 0.8224], ["O", 0.3312, 0.6736, 0.1555], ["Hf", 0.8214, 0.4611, 0.9275], ["O", 0.3003, 0.7812, 0.6357], ["O", 0.5259, 0.043, 0.8226], ["O", 0.4831, 0.6084, 0.4982], ["O", 0.8508, 0.2643, 0.5169], ["Sc", 0.6787, 0.307, 0.4359], ["O", 0.6009, 0.7578, 0.0209], ["O", 0.1564, 0.5579, 0.7762], ["Sc", 0.3762, 0.747, 0.4675], ["O", 0.3182, 0.3696, 0.9356], ["O", 0.909, 0.3761, 0.2712], ["O", 0.7399, 0.482, 0.4697], ["O", 0.4933, 0.4402, 0.0931], ["O", 0.5335, 0.2736, 0.8881], ["O", 0.2578, 0.7565, 0.8892]]}, "run_times": ["r²SCAN and HSE06 on the channel's crystal in our DFT code (4 atoms): 11 s on 16 vCPUs (Intel Xeon).", "melt and quench of the insulator on the channel with PET-MAD, 10 runs (283 atoms): 889 to 1,781 s each on 16 vCPUs (AMD EPYC, Intel Xeon).", "r²SCAN relaxation of the stack in our DFT code, 10 runs (373 atoms): 397 to 949 s each on 16 vCPUs (AMD EPYC, Intel Xeon).", "melt, quench and vibrations of the glass with PET-MAD, on its energy's gradient, 6 runs (106 atoms): 1,701 to 3,241 s each on 4 vCPUs (AMD EPYC, Intel Xeon).", "r²SCAN relaxation of the glass in our DFT code, 6 runs (106 atoms): 97 to 909 s each on 16 vCPUs (AMD EPYC, Intel Xeon).", "levels of the glass in our DFT code, once with HSE06 and twice with dielectric-dependent PBE0, 6 runs (106 atoms): 314 to 906 s each on 16 vCPUs (AMD EPYC, Intel Xeon)."]}